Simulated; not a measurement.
{"formula": "AgBiSe2", "space_group": "R-3m", "property": "Seebeck coefficient against doping and temperature", "of": {"carriers": "holes"}, "method": {"name": "Boltzmann equation at a constant relaxation time, on HSE06's bands with spin–orbit coupling, as our own script fitted them to its levels and r²SCAN's", "program": "The DFT code and BoltzTraP2 26.3.1", "known_error": "In our tests on 16 doped crystals with gaps under 1 eV in r²SCAN, it missed 66 measured coefficients by 20 μV/K in the median, and nine in ten by under 70."}, "notes": ["BoltzTraP2 interpolated the bands from 651 k-points that symmetry leaves distinct, and misses further points near the edges by about 1 meV.", "Each mass is that of one parabolic band with as many holes and the same conductivity or Seebeck coefficient. Those are of the holes alone, and count the undoped crystal's own among them.", "The values without an axis are for grains of all orientations side by side.", "While one sign of carrier conducts, the coefficient depends on how the relaxation time changes with energy, and not on its length. The second set of values has scattering in proportion to the density of states, which in doped crystals missed measurements by more, nearly always falling short, and sometimes had the wrong sign.", "The highest power factor is sought among the dopings of 10¹⁷ to 10²¹ per cm³ that give the coefficient the carriers' own sign, and leave the Fermi level within 0.5 eV of the gap.", "Doping only moves the Fermi level in the static crystal's bands, which is crude at 10²¹ per cm³. Phonon drag and polarons are left out, and whether the crystal can be so doped or so heated isn't calculated.", "The remaining notes are on the crystal's structure and ground state.", "A measured crystal that otherwise matches it is reported with a distortion to a lower symmetry, which the calculated one lacks.", "r²SCAN puts Cu's and Ag's filled d levels too high, so such a compound's gap is typically 0.6 to 1.1 eV too narrow, and can close.", "With spin–orbit coupling a gap in r²SCAN is usually too narrow, so it needn't be nearer the real one than the gap without."], "caution": "Some of these results are doubtful; see the notes after them.", "values": {"net_doping_per_cm3": [1e+18, 1e+19, 1e+20, 1e+21], "seebeck_coefficient_microvolt_per_K": {"300 K": [554, 360, 187, 67], "600 K": [293, 458, 281, 114], "900 K": [144, 281, 323, 146]}, "seebeck_coefficient_with_scattering_by_density_of_states_microvolt_per_K": {"300 K": [460, 268, 108, 36], "600 K": [-216, 275, 203, 81], "900 K": [-164, -100, 222, 115]}, "seebeck_coefficient_by_axis_microvolt_per_K": {"a": {"300 K": [552, 358, 186, 69], "600 K": [220, 453, 282, 116], "900 K": [80, 232, 322, 147]}, "c": {"300 K": [559, 364, 191, 63], "600 K": [530, 468, 279, 110], "900 K": [400, 431, 325, 142]}}, "conductivity_over_relaxation_time_1e18_per_ohm_m_s": {"300 K": [0.11, 1.1, 11, 96], "600 K": [0.26, 1.0, 10, 92], "900 K": [1.6, 1.9, 9.5, 87]}, "conductivity_over_relaxation_time_by_axis_1e18_per_ohm_m_s": {"a": {"300 K": [0.12, 1.2, 11, 100], "600 K": [0.3, 1.1, 10, 96], "900 K": [1.9, 2.2, 10, 91]}, "c": {"300 K": [0.1, 1.0, 9.9, 88], "600 K": [0.18, 0.95, 9.3, 83], "900 K": [0.98, 1.4, 8.6, 78]}}, "undoped_seebeck_coefficient_microvolt_per_K": {"300 K": 108, "600 K": 119, "900 K": 125}, "undoped_seebeck_coefficient_with_scattering_by_density_of_states_microvolt_per_K": {"300 K": -536, "600 K": -272, "900 K": -168}, "undoped_seebeck_coefficient_by_axis_microvolt_per_K": {"a": {"300 K": -6, "600 K": 34, "900 K": 60}, "c": {"300 K": 571, "600 K": 474, "900 K": 393}}, "undoped_conductivity_over_relaxation_time_1e18_per_ohm_m_s": {"300 K": 0.0018, "600 K": 0.24, "900 K": 1.6}, "undoped_conductivity_over_relaxation_time_by_axis_1e18_per_ohm_m_s": {"a": {"300 K": 0.0022, "600 K": 0.29, "900 K": 1.9}, "c": {"300 K": 0.0011, "600 K": 0.14, "900 K": 0.94}}, "undoped_carriers_of_each_sign_per_cm3": {"300 K": 8100000000000000.0, "600 K": 1.2e+18, "900 K": 9.3e+18}, "fermi_level_below_the_valence_band_top_eV": {"300 K": [-0.09, -0.03, 0.04, 0.18], "600 K": [-0.23, -0.14, -0.01, 0.17], "900 K": [-0.27, -0.23, -0.08, 0.15]}, "conductivity_mass_in_electron_masses": {"300 K": [0.25, 0.25, 0.26, 0.29], "600 K": [0.28, 0.28, 0.28, 0.31], "900 K": [0.3, 0.3, 0.3, 0.32]}, "seebeck_mass_in_electron_masses": {"300 K": [1.6, 1.6, 1.9, 2.3], "600 K": [2.0, 2.0, 2.0, 2.1], "900 K": [2.0, 2.0, 2.0, 2.0]}, "highest_power_factor_over_relaxation_time_1e10_W_per_m_K2_s": {"300 K": 47, "600 K": 120, "900 K": 190}, "doping_at_that_power_factor_per_cm3": {"300 K": 4e+20, "600 K": 6e+20, "900 K": 8e+20}, "seebeck_coefficient_at_that_power_factor_microvolt_per_K": {"300 K": 105, "600 K": 144, "900 K": 163}, "gap_of_these_bands_eV": 0.38}, "structure": {"cell": {"a": 4.172, "c": 19.783}, "sites": [["Ag", "3a", 0, 0, 0], ["Bi", "3b", 0, 0, 0.5], ["Se", "6c", 0, 0, 0.2538]], "relaxed_in": "r²SCAN", "starting_structure": "a calculated one from the Materials Project"}, "ground_state": {"method": "r²SCAN", "program": "dft", "energy_above_hull_meV_per_atom": 0, "magnetic_order": "none"}, "notes_on_the_results": {"notes": ["The bands are r²SCAN's, corrected by a fit to HSE06's own levels at 56 k-points. Near the edges the fit misses a point that is left out of it by about 2 meV, on average.", "The bands have a gap of 0.38 eV, against a gap of 0.22 eV in r²SCAN with spin–orbit coupling.", "Within 0.3 eV of their top, the valence bands have maxima at a point near k = (0.21, 0.21, 0) (6 valleys) and at a point near k = (0.14, 0, 1.11) (6 valleys, 0.13 eV lower). Here k is in the reciprocal axes of the conventional cell. Valleys with a barrier of under 15 meV between them count as one.", "The undoped crystal's own electrons and holes change the coefficient by 10 μV/K or more up to 10¹⁹ per cm³ at 600 K and up to 10¹⁹ at 900 K, and the second set's often at heavier doping and lower temperature too. Those values hang on the gap, and on giving electrons and holes the same relaxation time.", "The undoped values hang on the gap, and the coefficient above all on the assumption that electrons and holes have the same relaxation time. At 300, 600 and 900 K the two sets disagree even in its sign, so the bands alone don't settle it. At 300 K they hold only for a perfect crystal, since a real one's defects can outnumber so few carriers.", "The remaining notes are on the crystal's structure and ground state.", "Learned potentials relaxed some other structures of this formula and put them higher, and DFT didn't calculate them, so one may still be lower."]}, "run_times": {"this_property": ["r²SCAN+SOC single point with band energies, 5 runs (4 atoms, 196 k-points): from 11 s (bands at 8 k-points) to 18 s (bands at 48 k-points) on 4 vCPUs (AMD EPYC), summing to 68 s.", "r²SCAN+SOC single point with band energies, 4 runs (4 atoms, 196 k-points): from 12 s (bands at 132 k-points) to 23 s (bands at 175 k-points) on 16 vCPUs (AMD EPYC), summing to 71 s.", "Gaussian-process model of a hybrid's correction to the bands, 3 runs: 2 s each on 4 vCPUs (AMD EPYC), summing to 6 s.", "HSE06+SOC single point with band energies, 2 runs (4 atoms, 49 k-points, light settings): 39 s (bands at 20 k-points) and 47 s (bands at 28 k-points) on 16 vCPUs (AMD EPYC).", "BoltzTraP2, band interpolation and Boltzmann transport (4 atoms, 3 bands, 651 irreducible k-points): 26 s on 4 vCPUs (AMD EPYC).", "BoltzTraP2, band interpolation and search for valleys (4 atoms, 3 bands, 651 irreducible k-points): 24 s on 4 vCPUs (AMD EPYC).", "Together these used 50 vCPU-minutes."]}}